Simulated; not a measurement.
{"formula": "Pb2NdAl3O8", "space_group": "Pn-3m", "property": "lattice thermal conductivity", "of": {"temperature_K": 300}, "method": {"name": "the phonons' Boltzmann equation with three-phonon, four-phonon and isotope scattering, and wave-like tunnelling between branches, on forces from r²SCAN", "program": "Our DFT code, phono3py 4.13 and FourPhonon 1.3, with our own scripts for the force constants", "known_error": "In our test of r²SCAN near 300 K on 7 crystals with such strongly damped phonons, it was typically a factor of 1.4 from the measured value, and mostly too low."}, "notes": ["The conductivity is a mean over directions, for the perfect lattice as it is at 0 K, whether or not that survives to this temperature.", "The force constants were fitted to the forces in 22 randomly displaced supercells, with Born charges found by perturbation theory in our DFT code with r²SCAN.", "The strongest bonds set the cubic forces' share, which says little of a loosely held atom.", "The carriers' medians are weighted by the heat that each mode carries, and that of the free path needn't be the product of the other two. These medians follow whichever modes still carry the heat, so more scattering can raise them.", "Branches are counted from the lowest at each wavevector.", "The phonons' mesh has 125 wavevectors, and a listed mode's share of the heat is that of all its equivalent wavevectors together. The modes nearest Γ also stand for the longer waves that the mesh misses, so their shares, and those of the lowest frequencies, depend on the mesh.", "Tunnelling between branches is in the conductivity, and is left out of the shares of the heat and of the medians.", "The 4f levels of Nd, which scatter phonons and hold heat in a real crystal, are left out.", "An element's sites are numbered in the order in which the structure lists them.", "Wavevectors q are in the reciprocal axes of the conventional cell.", "The vibrations are calculated without spin–orbit coupling, which can shift them with such heavy atoms.", "Our tests of these vibrations against measurement had no crystal with a partly filled 4f shell in the core.", "The remaining notes are on the crystal's structure and ground state.", "Nd is calculated as trivalent, with its 4f electrons held in the core, so their moment and levels are left out. Its PAW file is pslibrary's, regenerated with an added f projector that was set by agreement with VASP.", "The gap in r²SCAN is usually too narrow, but the 4f levels that are left out, above all Pr's and Tb's, can really lie inside a wide gap, and make the real one narrower still.", "With spin–orbit coupling a gap in r²SCAN is usually too narrow, so it needn't be nearer the real one than the gap without.", "The ground state's values with spin–orbit coupling are our DFT code's without it, plus the changes that VASP finds in r²SCAN, since our DFT code can't add it with our PAW files that hold 4f electrons in the core."], "caution": "Some of these results are doubtful; see the notes after them.", "structure": {"origin_choice": 2, "cell": {"a": 9.546}, "sites": [["Pb", "8e", 0.3827, 0.3827, 0.3827], ["Nd", "4b", 0, 0, 0], ["Al", "12f", 0.5, 0.25, 0.75], ["O", "8e", 0.1418, 0.1418, 0.1418], ["O", "24k", 0.0938, 0.0938, 0.7635]], "relaxed_in": "r²SCAN", "starting_structure": "a measured one from the Crystallography Open Database"}, "values": {"conductivity_W_per_m_K": 1.6, "isotopically_pure_conductivity_W_per_m_K": 1.6, "conductivity_in_100_nm_grains_W_per_m_K": 1.5, "frequency_below_which_heat_is_carried_in_100_nm_grains_cm-1": {"50%": 93, "90%": 508}, "percent_of_heat_by_the_lowest_three_branches_in_100_nm_grains": 33, "lattice_thermal_diffusivity_mm2_per_s": 0.81, "isochoric_heat_capacity_MJ_per_m3_K": 2.0, "heat_carriers": {"median_free_path_nm": 2.6, "median_speed_km_per_s": 1.6, "median_lifetime_ps": 2.2, "percent_of_heat_capacity_that_carries_half_the_heat": 3.2}, "frequency_below_which_heat_is_carried_cm-1": {"50%": 64, "90%": 489}, "percent_of_heat_by_frequency_cm-1": {"0 to 100": 59, "100 to 200": 12, "200 to 300": 8, "300 to 400": 5, "400 to 500": 7, "500 to 600": 4, "over 600": 4}, "percent_of_heat_by_branch": {"1": 20, "2": 13, "3": 10, "4": 1, "5": 1, "6": 0, "7 to 168": 56}, "modes_that_carry_the_most_heat": [{"branch": 1, "at": "q = (1/5, 0, 0)", "equivalent_wavevectors": 6, "frequency_cm-1": 21, "speed_km_per_s": 2.3, "lifetime_ps": 27, "percent_of_heat": 8.1}, {"branch": 2, "at": "q = (1/5, 0, 0)", "equivalent_wavevectors": 6, "frequency_cm-1": 21, "speed_km_per_s": 2.3, "lifetime_ps": 27, "percent_of_heat": 8.1}, {"branch": 1, "at": "q = (1/5, 1/5, 0)", "equivalent_wavevectors": 12, "frequency_cm-1": 21, "speed_km_per_s": 1.6, "lifetime_ps": 31, "percent_of_heat": 7.7}, {"branch": 3, "at": "q = (1/5, 0, 0)", "equivalent_wavevectors": 6, "frequency_cm-1": 30, "speed_km_per_s": 2.9, "lifetime_ps": 15, "percent_of_heat": 7.2}, {"branch": 3, "at": "q = (1/5, 1/5, 0)", "equivalent_wavevectors": 12, "frequency_cm-1": 38, "speed_km_per_s": 1.6, "lifetime_ps": 9.7, "percent_of_heat": 2.5}, {"branch": 2, "at": "q = (1/5, 1/5, 1/5)", "equivalent_wavevectors": 8, "frequency_cm-1": 26, "speed_km_per_s": 1.3, "lifetime_ps": 25, "percent_of_heat": 2.4}, {"branch": 1, "at": "q = (1/5, 1/5, 1/5)", "equivalent_wavevectors": 8, "frequency_cm-1": 26, "speed_km_per_s": 1.3, "lifetime_ps": 25, "percent_of_heat": 2.4}, {"branch": 2, "at": "q = (1/5, 1/5, 0)", "equivalent_wavevectors": 12, "frequency_cm-1": 25, "speed_km_per_s": 1.2, "lifetime_ps": 10, "percent_of_heat": 1.5}], "heat_capacity_weighted_anharmonic_linewidth_percent_of_frequency": 5.3, "cubic_forces_at_classical_thermal_displacements_percent_of_harmonic": 15, "four_phonon_percent_of_heat_carrying_phonons_scattering": 14, "tunnelling_percent_of_conductivity": 53}, "ground_state": {"method": "r²SCAN", "program": "our DFT code", "energy_above_hull_meV_per_atom": 16, "magnetic_order_without_4f_moments": "none"}, "notes_on_the_results": {"notes": ["The conductivity would be 10% higher without four-phonon scattering, and unchanged in the relaxation-time approximation.", "Our own correction for the longest sound waves, which phono3py's mesh samples poorly, gives 7% of the conductivity.", "The grains' walls are taken to scatter every phonon. The conductivity in grains includes 0.86 W/(m K) of tunnelling, which was calculated again with the walls' scattering added to the modes' widths.", "Tunnelling isn't calculated again for the mean values without four-phonon scattering and with one isotope of each element, but is held at 0.86 W/(m K).", "By the fitted force constants, the lowest optical mode at Γ is 45 cm⁻¹, with 35% of its kinetic energy on Pb, 31% on Nd, 24% on O (23% on O2) and 10% on Al; and the lowest mode of the waves that double the cell, at R, is 12 cm⁻¹, with 81% of its kinetic energy on O (81% on O2) and 16% on Al. Under 40 cm⁻¹ the fit can be off by tens of cm⁻¹, and can hide a weak instability. A mode can be low because its atoms are heavy, so these shares needn't show which atom is held most loosely.", "At 300 K its phonons are strongly damped. Heat then also shifts their frequencies, which is left out, and can change the value by a third or more.", "In its harmonic spectrum, by frozen waves, a mode at Γ or on the zone's boundary is too soft, beside the calculation's noise, to be sure of its frequency or that it's real.", "The remaining notes are on the crystal's structure and ground state.", "The ground state's band edges weren't searched for again with spin–orbit coupling, so its gap with that may be too wide."]}, "run_times": {"this_property": ["Drawing of randomly displaced supercells: 3 s on 4 vCPUs (AMD EPYC).", "Our DFT code, r²SCAN single point, 26 runs: from 19 s (224 atoms, 1 k-point) to 71 s (280 atoms, 2 k-points) on 16 vCPUs, summing to 15 min.", "Our DFT code, r²SCAN DFPT permittivity and Born charges with their ground state (56 atoms, 3×3×3 k-mesh): 2.3 min on 16 vCPUs (AMD EPYC).", "phono3py and FourPhonon, phonon Boltzmann transport with three-phonon scattering and randomly sampled four-phonon processes, after a fit of force constants to given forces (56 atoms, 125 three-phonon q-points): 6.5 min on 16 vCPUs (AMD EPYC).", "Together these used 6.4 vCPU-hours."]}}